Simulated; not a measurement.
{"formula": "PrEr3S6", "space_group": "P2_1/m", "property": "effective masses", "method": {"name": "r²SCAN without spin–orbit coupling or phonons, as the bare bands' conductivity masses, averaged over each edge's carriers at 300 K", "program": "Our DFT code and BoltzTraP2 26.3.1", "known_error": "We have no test with 4f electrons in the core, and in our tests against HSE06 with spin–orbit coupling, r²SCAN's mean masses were 8% off for the electrons of 12 semiconductors and 13% off for the holes of nine, which were mostly too light."}, "notes": ["A carrier's mass is the harmonic mean over directions.", "The distance to the next band is the least at one k-point, among the states within 0.1 eV of the edge.", "Real 4f levels, which are left out, can lie within the gap, and then take the place of a band edge.", "The remaining notes are on the crystal's structure and ground state.", "Pr and Er are calculated as trivalent, with their 4f electrons held in the core, so those moments and levels are left out. Their PAW files are pslibrary's, regenerated with an added f projector that was set by agreement with VASP.", "The gap in r²SCAN is typically 20 to 30% too narrow, by our tests."], "structure": {"cell": {"a": 11.01, "b": 3.964, "c": 11.282, "beta": 108.86}, "sites": [["Pr", "2e", 0.0501, 0.25, 0.1959], ["Er", "2e", 0.1616, 0.25, 0.5874], ["Er", "2e", 0.4428, 0.25, 0.3331], ["Er", "2e", 0.6795, 0.25, 0.0017], ["S", "2e", 0.1202, 0.25, 0.9637], ["S", "2e", 0.3938, 0.25, 0.5575], ["S", "2e", 0.4778, 0.25, 0.1115], ["S", "2e", 0.7321, 0.25, 0.7711], ["S", "2e", 0.8017, 0.25, 0.2514], ["S", "2e", 0.9181, 0.25, 0.5922]], "relaxed_in": "r²SCAN", "starting_structure": "a calculated one from the Materials Project"}, "values": {"electron_mass_mₑ": 0.69, "electron_masses_by_direction_mₑ": {"along b": 0.4, "at 17° from the normal to the ab plane": 0.89, "at 17° from a": 1.4}, "electron_density_of_states_mass_mₑ": 0.78, "effective_density_of_conduction_states_at_300_K_per_cm3": 1.7e+19, "conduction_bottom_at": "Γ", "distance_to_the_next_conduction_band_eV": 0.63, "hole_mass_mₑ": 0.73, "hole_masses_by_direction_mₑ": {"at 3° from [10−1]": 0.35, "along b": 1.4, "at 5° from [101]": 1.9}, "hole_density_of_states_mass_mₑ": 0.97, "effective_density_of_valence_states_at_300_K_per_cm3": 2.4e+19, "valence_top_at": "Γ", "distance_to_the_next_valence_band_eV": 0.32}, "ground_state": {"method": "r²SCAN", "program": "our DFT code", "energy_above_hull_meV_per_atom": 0, "magnetic_order_without_4f_moments": "none"}, "run_times": {"this_property": ["Our DFT code, r²SCAN single point with band energies, 6 runs (20 atoms, 20 k-points): from 11 s (bands at 39 k-points) to 36 s (bands at 255 k-points) on 16 vCPUs (AMD EPYC), summing to 2.5 min.", "BoltzTraP2, band interpolation and Boltzmann transport (20 atoms, 4 bands, 568 irreducible k-points): 23 s on 4 vCPUs (AMD EPYC).", "Together these used 42 vCPU-minutes."]}}